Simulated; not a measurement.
{"formula": "Eu2GeO4(CO3)", "space_group": "P-1", "property": "effective masses", "method": {"name": "r²SCAN without spin–orbit coupling or phonons, as the bare bands' conductivity masses, averaged over each edge's carriers at 300 K", "program": "The DFT code and BoltzTraP2 26.3.1"}, "notes": ["A carrier's mass is the harmonic mean over directions.", "The distance to the next band is the least at one k-point, among the states within 0.1 eV of the edge.", "A density-of-states mass is that of one band with both spins which would hold as many carriers.", "Spin–orbit coupling on its heavy atoms can change the masses markedly.", "The moments are held in their order, which a real crystal may have lost at 300 K. Another order, even of nearly the same energy, can halve or double a heavy mass.", "Values are capped at 50 mₑ. A heavier mass is only rough, and the interpolation's noise can make it far too light.", "Coordinates of k are in the reciprocal axes of the conventional cell.", "The remaining notes are on the crystal's structure and ground state.", "r²SCAN puts Eu's filled 4f levels too high, which narrows the gap of a compound of divalent Eu or closes it, and its volume can be 5% too small. It also binds trivalent Eu too weakly, by about 0.6 eV for each Eu atom beyond its usual error, in our test against measurement.", "Beside the open 4f shell of trivalent Ce, Eu or Yb, the gap in r²SCAN usually opens at the 4f levels, and was 4 to 8 times too narrow in our tests on five oxides.", "r²SCAN can choose the wrong magnetic order, or give one to a crystal that really has none."], "caution": "Some of these results are doubtful; see the notes after them.", "structure": {"cell": {"a": 6.675, "b": 6.78, "c": 6.877, "alpha": 97.43, "beta": 115.93, "gamma": 92.08}, "sites": [["Eu", "2i", 0.2431, 0.3277, 0.3163], ["Eu", "2i", 0.2522, 0.0873, 0.7996], ["Ge", "2i", 0.2379, 0.8401, 0.2577], ["C", "2i", 0.3027, 0.5918, 0.7709], ["O", "2i", 0.0317, 0.2514, 0.9431], ["O", "2i", 0.1602, 0.7185, 0.7571], ["O", "2i", 0.1628, 0.0251, 0.4168], ["O", "2i", 0.2302, 0.4102, 0.67], ["O", "2i", 0.3778, 0.6612, 0.4092], ["O", "2i", 0.3913, 0.9828, 0.1639], ["O", "2i", 0.4878, 0.3538, 0.1215]], "relaxed_in": "r²SCAN", "starting_structure": "a guess, made by putting other elements into another crystal's structure, and relaxing or resizing it with learned potentials"}, "values": {"electron_mass_mₑ": 36, "electron_masses_by_direction_mₑ": {"at 15° from c": 24, "at 23° from [1−11]": 39, "at 22° from [110]": "over 50"}, "electron_density_of_states_mass_mₑ": 13, "effective_density_of_conduction_states_at_300_K_per_cm3": 1.2e+21, "conduction_bottom_at": "near k = (0.47, 0.32, −0.55)", "distance_to_the_next_conduction_band_of_its_spin_eV": 0.0, "distance_to_the_conduction_bottom_of_the_other_spin_eV": 3.94, "hole_mass_mₑ": 6.8, "hole_masses_by_direction_mₑ": {"at 22° from [110]": 3.3, "at 23° from [1−10]": 11, "at 12° from c": 24}, "hole_density_of_states_mass_mₑ": 5.5, "effective_density_of_valence_states_at_300_K_per_cm3": 3.2e+20, "valence_top_at": "Γ", "distance_to_the_next_valence_band_of_its_spin_eV": 0.02, "distance_to_the_valence_top_of_the_other_spin_eV": 0.15}, "ground_state": {"method": "r²SCAN", "program": "dft", "energy_above_hull_meV_per_atom": 0, "magnetic_order": "ferromagnetic"}, "notes_on_the_results": {"notes": ["Electrons, whose edge lies at a point near k = (0.47, 0.32, −0.55): 24.2 mₑ at 15° from c, 39.2 at 23° from [1−11] and 57 at 22° from [110], with a harmonic mean of 35.5. Their density-of-states mass, that of one band with both spins which would hold as many carriers as all their valleys do, is 13.0 mₑ. At the edge's own wavevector, the next band of its spin lies 0.11 eV higher. Among the states within 0.1 eV of the edge, that vertical distance falls to zero. The other spin's edge lies about 3.94 eV higher.", "The gap of these bands, 0.26 eV, is well under HSE06's, 2.75, so their edges may be other states than the real ones, or have other shapes.", "The remaining notes are on the crystal's structure and ground state.", "Its Eu has a moment of about 6 μB, which marks it as trivalent, or nearly so. The real trivalent ion has no moment in its ground state, since its orbital moment, which is left out here, cancels its spin. r²SCAN also puts its one empty majority-spin 4f level at or just above the Fermi level, which closes any real gap or makes it far too narrow."], "on_the_method": {"known_error": "We have no test on magnets or on bands as narrow as its electrons' and holes', whose masses depend strongly on the functional, and whose real carriers often hop as small polarons."}}, "run_times": {"this_property": ["r²SCAN single point with band energies, 5 runs (22 atoms, 168 k-points, spin-polarised): from 63 s (bands at 1 k-point) to 2.5 min (bands at 305 k-points) on 16 vCPUs (Intel Xeon), summing to 8.9 min.", "BoltzTraP2, band interpolation and Boltzmann transport (22 atoms, 12 bands, 371 irreducible k-points): 9 s on 4 vCPUs (AMD EPYC).", "Together these used 2.4 vCPU-hours."]}}